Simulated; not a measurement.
{"formula": "Mn3Cl7F", "space_group": "Cm", "property": "Bader charges", "method": {"name": "r²SCAN+U+rVV10 (U = 1.7 eV on Mn), with Bader's analysis of the density", "program": "our DFT code", "known_error": "In our tests on over 100 crystals, our DFT code's and VASP's mean charges of an element differed by 0.01 e in the median, and by about 0.3 e at most, in perchlorates, where our DFT code's match a calculation with all the electrons."}, "notes": ["Sites are numbered by element in the order of the structure's list, and are given only where an element's atoms differ by 0.05 e or more.", "A Bader charge is not an oxidation state: in a salt it's usually smaller, and in an alloy it also counts how the atoms share the space.", "Our own script averages the atoms' charges, and gives any maximum of the density on a bond between two like atoms of a non-metal or metalloid to those atoms.", "Electrons between the atoms, as in an electride, count as an atom's unless the density has a maximum there.", "The remaining notes are on the crystal's structure and ground state.", "r²SCAN+U+rVV10 can choose the wrong magnetic order, or give one to a crystal that really has none."], "caution": "The crystal's structure or ground state is in some doubt; see the notes after the results.", "structure": {"cell": {"a": 12.038, "b": 7.02, "c": 7.942, "beta": 134.55}, "sites": [["Mn", "2a", 0, 0, 0], ["Mn", "4b", 0.2481, 0.2458, 0.0102], ["Cl", "2a", 0.4352, 0, 0.2336], ["Cl", "2a", 0.566, 0, 0.7902], ["Cl", "2a", 0.9604, 0, 0.272], ["Cl", "4b", 0.2113, 0.2494, 0.256], ["Cl", "4b", 0.2872, 0.2508, 0.7661], ["F", "2a", 0.0907, 0, 0.847]], "relaxed_in": "r²SCAN+U+rVV10 (U = 1.7 eV on Mn)", "starting_structure": "a calculated one from the Alexandria database"}, "values": {"mean_charges_e": {"Mn": 1.59, "Cl": -0.57, "F": -0.82}, "charges_of_unlike_sites_e": {"Mn1": 1.49, "Mn2": 1.64, "Cl1": -0.5, "Cl2": -0.52, "Cl3": -0.68, "Cl4": -0.56, "Cl5": -0.57}, "mean_basin_volumes_Å3": {"Mn": 10.0, "Cl": 27.6, "F": 16.0}}, "ground_state": {"method": "r²SCAN+U+rVV10", "program": "our DFT code", "energy_above_hull_meV_per_atom": 46, "magnetic_order": "ferromagnetic", "kind_of_order_is_decided_in_this_method": false}, "notes_on_the_results": {"notes": ["The remaining notes are on the crystal's structure and ground state.", "The magnetic order is undecided, since the lowest states are too close to rank with confidence.", "The gap depends on the order: in r²SCAN+U+rVV10 and on the same k-points, another state, with opposed spins and no net moment, has a gap of 0.50 eV.", "The crystal comes out as a metal with its U, which suits insulators: a U favours moments, and an order of charges or orbitals that would open a gap can be missed."]}, "run_times": {"this_property": ["Our DFT code, r²SCAN+U+rVV10 single point with Bader charges (11 atoms, 384 k-points, spin-polarised): 1.9 min on 16 vCPUs (Intel Xeon)."]}}